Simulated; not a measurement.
{"property": "adsorption energy", "adsorbate": "InMe3", "adsorbate_name": "trimethylindium", "adsorbate_formula": "C3H9In", "surface": "α-quartz SiO₂(0001) with 9.7 geminal silanols per nm²", "series": ["Adsorption of the compounds MMe3 on α-quartz SiO₂(0001) with 9.7 geminal silanols per nm², changing the central atom M", "Adsorption of InMe3 on hydroxylated SiO₂, changing its form and face", "Adsorption of InMe3 on α-quartz SiO₂(0001), changing how the surface is ended"], "definition": "The energy of the slab with one adsorbate, less those of the relaxed clean slab and the free adsorbate, so that a negative one means binding. It has no zero-point, thermal or spin–orbit term.", "method": "Plane-wave PAW DFT, with a dipole correction and Gaussian smearing of 0.01 eV, extrapolated to none. r²SCAN+rVV10 relaxed the slabs at a cutoff of 570 eV with the Γ point. rev-vdW-DF2, RPBE-D3, HSE06-D3 and ωB97M-V are self-consistent single points on those structures, at 510 eV (570 for ωB97M-V). D3 is the dftd3 library's, with zero damping for RPBE and Becke–Johnson damping for HSE06. The free adsorbate is in a box, at Γ, relaxed from a conformer that the learned potential OrbMol chose. The DFT code's cutoffs are the middle of a smooth edge, and its single points have its search for lower electronic states. The slab's runs have no spin, and that with the adsorbate was tested for a magnetic state.", "slab": "The slab was cut from the bulk crystal, with five planes of Si. Its lowest layers are held at the bulk's places, and their cut bonds are capped with OH. Its top was annealed with the learned potential PET-MAD-S 1.6, and r²SCAN+rVV10 then chose among several forms. Its cell has 35 Si, 84 O and 28 H, and one adsorbate on one side, which is 0.70 per nm².", "search": "The learned potential PET-MAD with D3 and another learned potential proposed poses from 240 starts and 48 further moves. DFT took a few steps in 10 trials, and went on to relax 4. The search was for the whole molecule, and didn't look for its reactions, whose products may lie much lower. Starts were put in contact, so a barrier may lie between the gas and a structure here.", "known_errors": "Against 14 measured energies of small molecules on hydroxylated silica, r²SCAN+rVV10 failed our check. It missed them by 0.51 eV on average (95% of their mean), mostly binding too strongly, and changes between like cases by 0.30 eV (326%). The other methods' errors in the energies were 83% in rev-vdW-DF2, 78% in RPBE-D3, 101% in HSE06-D3 and 93% in ωB97M-V. All but one of those cases set a powder against the best site of a small patch of glass, which has deep hollows and strained Si. They leave out additions across a Si–O bond, by a rule made after the first results. On quartz, the one crystal, r²SCAN+rVV10's error was 5%. None of those adsorbates had In. In 76 adsorptions of molecules on silicon and, less often, its oxide and nitride, mostly weak ones, the mean differences from our values corrected to CCSD(T) were 8% (0.05 eV) for r²SCAN+rVV10, 10% for rev-vdW-DF2, 12% for ωB97M-V, 15% for RPBE-D3 and 17% for HSE06-D3. In 70 random cases, two searches that were at least as thorough as this one differed by over 0.05 eV in five (by up to 1.2 eV, or about 50%), and in a sixth only one of them found a minimum with the molecule whole. So a lower structure is missed in a few per cent or more. In 25 cases, 1.3 to 2 times the area moved the energy by 0.02 eV on average (1%), and 0.19 at most. In 27 cases on nine crystalline faces, a slab half as thick again moved it by 0.01 eV on average (1%) and 0.08 at most, but on rutile TiO₂(110) the thickness moved it by up to 0.3 eV (12%).", "adsorption_energy_eV": {"r²SCAN+rVV10": -0.79, "rev-vdW-DF2": -0.57, "RPBE-D3": -0.47, "HSE06-D3": -0.73, "ωB97M-V": -0.74}, "agreement": "The 5 functionals agree on the sign. They span 0.32 eV, or 41% of r²SCAN+rVV10's value.", "log10_of_the_desorption_rate_per_s": {"about": "Only an estimate, which takes the binding energy for the barrier. Its prefactor of 1e16 per second is assumed, and could be off by two or three powers of ten. Each 0.1 eV of error in the energy is about another, and r²SCAN+rVV10 mostly binds too strongly, so the true rate is probably higher, and may lie outside the range. A reaction may come first.", "150 °C": {"r²SCAN+rVV10": 7, "range_over_the_functionals": [7, 10]}, "300 °C": {"r²SCAN+rVV10": 9, "range_over_the_functionals": [9, 12]}}, "in_r²SCAN+rVV10": {"geometry": {"about": "A bond here is a distance within 0.4 Å of the sum of two covalent radii, or 0.3 Å with H.", "binding": "Its In is bonded to 1 O of the surface.", "bonds_to_the_surface": {"adsorbate In (which had bonds to 3 C) to surface O (which had bonds to 1 H and 1 Si)": {"ang": [2.42], "bond_index_ICOBI": [0.22]}}, "height_of_its_lowest_C_over_the_outermost_O_ang": 2.13, "its_most_changed_bonds_free_and_adsorbed_ang": {"In–C": [[2.169, 2.208], [2.169, 2.184], [2.169, 2.163]]}, "angles_free_and_adsorbed_deg": {"at its bonded In": [[119.3, 120.0, 120.7], [117.2, 117.8, 123.6]]}, "largest_move_in_the_slab_but_for_H_ang": {"O": 0.34}, "shortest_distance_to_its_periodic_images_ang": 7.78}, "parts_of_the_energy_eV": {"straining_the_slab": 0.25, "straining_the_adsorbate": 0.07, "joining_the_two_in_those_shapes": -1.11}, "rVV10's_term_within_the_whole_eV": -0.35, "bader_charges_e": {"net_on_the_adsorbate's_atoms": 0.0, "at_its_closest_bonds_before_and_after": {"adsorbate In (which had bonds to 3 C)": [1.23, 1.29], "surface O (which had bonds to 1 H and 1 Si)": [-1.5, -1.51]}}, "dipole_of_the_free_adsorbate_debye": 0.01, "shift_of_the_vacuum_level_on_adsorption_eV": 0.01, "other_relaxed_structures": [{"binding": "Its In is bonded to 1 O of the surface.", "closest_bonds": ["adsorbate In (which had bonds to 3 C) to surface O (which had bonds to 1 H and 1 Si), 2.46 Å"], "energy_from_the_same_zero_eV": -0.73}], "structure": {"about": "In Å, from the slab's nearest atom, with z along the outward normal.", "cell_ang": [[12.878, 0.0, 0.0], [-6.439, 11.153, 0.0], [0.0, 0.0, 30.0]], "adsorbate": ["In -2.38 -0.03 1.36", "C -1.68 2.03 1.23", "H -2.40 2.72 1.67", "H -1.54 2.31 0.18", "H -0.72 2.17 1.73", "C -0.86 -1.63 1.22", "H 0.14 -1.37 1.58", "H -0.78 -2.01 0.20", "H -1.22 -2.46 1.83", "C -4.36 -0.58 2.03", "H -4.44 -0.53 3.12", "H -5.10 0.10 1.61", "H -4.60 -1.60 1.72"], "nearest_atoms_of_the_slab": ["H 0.00 0.00 0.00", "O -2.96 -0.21 -0.99", "H 0.72 2.15 -0.81", "O -2.16 1.89 -2.29", "O -1.23 -2.82 -2.28", "H 1.61 -2.69 -0.90", "H -1.54 4.94 -0.73", "H -3.29 -1.14 -1.06", "O 0.58 0.41 -0.66", "H 0.28 -4.59 -0.76", "H -4.40 -3.05 -0.85", "O -3.45 -2.81 -0.85", "H -5.32 1.84 -0.82", "O 1.10 3.02 -1.06", "H -3.97 3.74 -0.89", "O -4.37 2.06 -0.85", "Si -3.48 1.09 -1.82", "O 2.03 -1.83 -1.10", "Si -2.48 -3.73 -1.81", "O -0.59 5.16 -0.77", "Si 1.31 -0.54 -1.76", "O 1.24 -4.40 -0.78", "O -3.55 4.60 -1.08", "Si 0.31 4.24 -1.77", "O -1.76 -4.96 -1.06", "O 0.28 -0.86 -2.98", "H -7.65 0.55 -0.90", "O -0.63 3.84 -3.03"]}}, "orbital_levels_from_the_vacuum_eV": {"about": "A thin slab's edges differ from a thick crystal's, and may be those of either face. An empty level within 1.2 eV of the vacuum is left out.", "r²SCAN+rVV10": {"clean_slab_over_the_whole_zone": {"highest_filled": -8.37, "lowest_empty": -1.91}, "free_adsorbate": {"highest_filled": -6.04, "lowest_empty": -1.29}, "with_the_adsorbate_on_the_mesh": {"highest_filled": -6.1, "lowest_empty": -1.91, "shares_of_those_on_the_adsorbate": [0.98, 0.02]}}, "HSE06": {"clean_slab_over_the_whole_zone": {"highest_filled": -9.29, "lowest_empty": -1.64}, "free_adsorbate": {"highest_filled": -6.61, "lowest_empty": -1.21}, "with_the_adsorbate_on_the_mesh": {"highest_filled": -6.62, "lowest_empty": -1.64, "shares_of_those_on_the_adsorbate": [0.98, 0.03]}}}, "runs_below": "They are those on the slab with its adsorbate, and any that ran out of memory. The references' had like inputs, and are left out with their warnings. The first steps were stopped after six on purpose, which the DFT code can call a failure.", "run_times": ["relaxations with a learned potential, and not DFT (160 atoms): 25 s on one shared H100.", "search for poses with the learned potential PET-MAD-S 1.6.0 and D3 (160 atoms): 2,407 s on 16 vCPUs (AMD EPYC).", "r²SCAN+rVV10 first steps from several poses in the DFT code, 3 runs (160 atoms): 194 to 449 s each on 8 vCPUs (AMD EPYC).", "r²SCAN+rVV10 relaxation, 4 runs (160 atoms): 157 to 304 s each on 8 vCPUs (AMD EPYC).", "r²SCAN+rVV10 single point, 2 runs (160 atoms): 193 to 253 s each on 8 vCPUs (AMD EPYC).", "rev-vdW-DF2 and RPBE single points (160 atoms): 60 s on 8 vCPUs (AMD EPYC).", "HSE06 single point (160 atoms): 15 s on one H200.", "ωB97M-V single point (160 atoms): 23 s on one H100."]}